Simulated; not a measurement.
{"formula": "BiAsO3", "space_group": "P2_1/c", "property": "band gap under pressure", "method": {"name": "r²SCAN, from cells of slightly less and more volume with the shape and atoms relaxed, at 0 K", "program": "dft", "known_error": "In our tests of r²SCAN on nine mostly stiff crystals without moments, the gap's dE/d ln V was on average 1.0 eV from the measured one and its dE/dP 7 meV per GPa, though a soft crystal's error per GPa can be many times that."}, "notes": ["The slopes leave out spin–orbit coupling, which can change them.", "The remaining notes are on the crystal's structure and ground state.", "With spin–orbit coupling a gap in r²SCAN is usually too narrow, so it needn't be nearer the real one than the gap without."], "caution": "Some of these results are doubtful; see the notes after them.", "values": {"gap_slope_with_pressure_meV_per_GPa": -162, "gap_slope_with_log_volume_eV": 3.18, "least_direct_gap_slope_with_log_volume_eV": null, "hydrostatic_bulk_modulus_GPa": 19.6}, "structure": {"cell": {"a": 6.751, "b": 7.445, "c": 7.624, "beta": 122.77}, "sites": [["Bi", "4e", 0.2151, 0.2107, 0.325], ["As", "4e", 0.2718, 0.6234, 0.1522], ["O", "4e", 0.0274, 0.7299, 0.5681], ["O", "4e", 0.2125, 0.0024, 0.8157], ["O", "4e", 0.4885, 0.2582, 0.1727]], "relaxed_in": "r²SCAN", "starting_structure": "a calculated one from the Alexandria database"}, "ground_state": {"method": "r²SCAN", "program": "dft", "energy_above_hull_meV_per_atom": 52, "band_gap_eV": 2.69, "band_gap_with_spin_orbit_eV": 2.41, "magnetic_order": "none"}, "notes_on_the_results": {"notes": ["With 2% less and more volume (steps of 0.02 in ln V), and the shape and atoms relaxed, the pressure changes by +0.41 and −0.37 GPa, which is a bulk modulus of 19.6 GPa. Each 1% of volume changes a by 0.21%, b by 0.50% and c by 0.46%, and the angles too.", "The r²SCAN gap changes by −66 meV when squeezed and by +61 meV when stretched, so dE/d ln V is 3.18 eV and dE/dP is −162.3 meV per GPa.", "The least direct gap changes by −79 meV when squeezed and by +53 meV when stretched. Those make no single slope. The squeezed side alone gives a dE/d ln V of 3.95 eV and the stretched side 2.64, and neither counts as a result.", "Its elastic constants didn't settle whether the structure is mechanically stable, and these results are for it with its symmetry kept.", "The remaining notes are on the crystal's structure and ground state.", "The crystal lies 52 meV per atom above another structure of this formula, one built by analogy with a form of SbAsO₃, in space group P2_1/c too but with its atoms arranged differently.", "Without spin–orbit coupling, a wide gap in r²SCAN of an oxide of Bi is typically within about 10% of the measured edge of absorption."]}, "run_times": {"this_property": ["r²SCAN relaxation in a fixed cell, 9 runs (20 atoms, 120 k-points): from 10 s (4 steps) to 54 s (6 steps) on 16 vCPUs, summing to 4.9 min.", "r²SCAN single point with band energies, 3 runs (20 atoms, 36 k-points, bands at 57 k-points): 12 to 18 s each on 16 vCPUs (Intel Xeon), summing to 47 s.", "Together these used 91 vCPU-minutes."]}}